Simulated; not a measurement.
{"formula": "Na2Ca3PuS6", "space_group": "C2/m", "property": "effective masses", "method": {"name": "r²SCAN without spin–orbit coupling or phonons, as the bare bands' conductivity masses, averaged over each edge's carriers at 300 K", "program": "The DFT code and BoltzTraP2 26.3.1", "known_error": "We have no test on magnets or on bands as narrow as its electrons', whose masses depend strongly on the functional, and whose real carriers often hop as small polarons."}, "notes": ["A carrier's mass is the harmonic mean over directions.", "The distance to the next band is the least at one k-point, among the states within 0.1 eV of the edge.", "A density-of-states mass is that of one band with both spins which would hold as many carriers.", "The moments are held in their order, which a real crystal may have lost at 300 K. Another order, even of nearly the same energy, can halve or double a heavy mass.", "In reality an actinide's 5f bands are much changed by spin–orbit coupling and by correlation, which are left out, so the figures for any edge that is made of them are only a rough guide.", "Coordinates of k are in the reciprocal axes of the conventional cell.", "The remaining notes are on the crystal's structure and ground state.", "A partly filled 5f shell has several states in r²SCAN, and a calculation can end in one that is up to 0.1 eV per atom above the lowest, with another gap and another ranking of the magnetic orders.", "r²SCAN puts the filled 5f levels of plutonium too high and the empty ones too low, so the real gap may be much wider than r²SCAN's.", "r²SCAN can choose the wrong magnetic order, or give one to a crystal that really has none."], "caution": "Some of these results are doubtful; see the notes after them.", "values": {"electron_mass_mₑ": 8.5, "electron_masses_by_direction_mₑ": {"at 9° from the normal to the ab plane": 3.7, "along b": 23, "at 9° from a": 25}, "electron_density_of_states_mass_mₑ": 5.8, "effective_density_of_conduction_states_at_300_K_per_cm3": 3.5e+20, "conduction_bottom_at": "zone-boundary point k = (0, 0, 0.5)", "distance_to_the_next_conduction_band_of_its_spin_eV": 0.26, "distance_to_the_conduction_bottom_of_the_other_spin_eV": 1.18, "hole_mass_mₑ": 1.3, "hole_masses_by_direction_mₑ": {"at 5° from the normal to the ab plane": 0.7, "at 5° from a": 2.1, "along b": 2.2}, "hole_density_of_states_mass_mₑ": 0.87, "effective_density_of_valence_states_at_300_K_per_cm3": 2e+19, "valence_top_at": "Γ", "distance_to_the_next_valence_band_of_its_spin_eV": 0.28, "distance_to_the_valence_top_of_the_other_spin_eV": 0.51}, "structure": {"cell": {"a": 6.959, "b": 12.024, "c": 6.942, "beta": 109.54}, "sites": [["Na", "4g", 0, 0.166, 0], ["Ca", "2c", 0, 0, 0.5], ["Ca", "4h", 0, 0.3293, 0.5], ["Pu", "2b", 0, 0.5, 0], ["S", "4i", 0.2698, 0, 0.2463], ["S", "8j", 0.2411, 0.3423, 0.2503]], "relaxed_in": "r²SCAN", "starting_structure": "a calculated one from the Alexandria database"}, "ground_state": {"method": "r²SCAN", "program": "dft", "energy_above_hull_meV_per_atom": 17, "magnetic_order": "ferromagnetic", "kind_of_order_is_decided_in_this_method": false}, "notes_on_the_results": {"notes": ["The gap of these bands, 0.62 eV, is well under HSE06's, 1.81, so their edges may be other states than the real ones, or have other shapes.", "The remaining notes are on the crystal's structure and ground state.", "The ground state's moments on plutonium are the spins alone, without the orbital moments that spin–orbit coupling brings. The real moments on plutonium, and their order, may be quite different, or they may vanish.", "The magnetic order is undecided, since the lowest states are too close to rank with confidence.", "The gap depends on the order: in r²SCAN and on the same k-points, another state, with opposed spins and no net moment, has a gap that is 0.12 eV wider."]}, "run_times": {"this_property": ["r²SCAN single point with band energies, 5 runs (12 atoms, 180 k-points, spin-polarised): from 29 s (bands at 64 k-points) to 93 s (bands at 293 k-points) on 16 vCPUs, summing to 5.0 min.", "BoltzTraP2, band interpolation and Boltzmann transport (12 atoms, 6 bands, 480 irreducible k-points): 6 s on 4 vCPUs (AMD EPYC).", "Together these used 80 vCPU-minutes."]}}